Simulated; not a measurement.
{"formula": "NaLi3U2Se6", "space_group": "C2/m", "property": "band gap", "method": {"name": "HSE06, without phonons or spin–orbit coupling", "program": "dft", "known_error": "We have no test on such magnets, and in our tests on four magnetic dioxides of actinides HSE06 missed the measured gap by 0.3 eV on average."}, "notes": ["HSE06 with spin–orbit coupling isn't set up here for magnets.", "Spin–orbit coupling, which is left out, splits a partly filled f shell, and may change this gap markedly.", "Coordinates of k are in the reciprocal axes of the conventional cell.", "The remaining notes are on the crystal's structure and ground state.", "A partly filled 5f shell has several states in r²SCAN, and a calculation can end in one that is up to 0.1 eV per atom above the lowest, with another gap and another ranking of the magnetic orders.", "The ground state's moments on uranium are the spins alone, without the orbital moments that spin–orbit coupling brings. The real moments on uranium, and their order, may be quite different, or they may vanish.", "r²SCAN puts the filled 5f levels of uranium too high and the empty ones too low, which can close a gap, and then makes its magnetic order unreliable.", "r²SCAN can give a metal moments that are too large, or that the real one lacks, and can choose the wrong order."], "caution": "The crystal's structure or ground state is in some doubt; see the notes after the results.", "structure": {"cell": {"a": 17.262, "b": 4.143, "c": 8.139, "beta": 102.01}, "sites": [["Na", "2a", 0, 0, 0], ["Li", "2c", 0, 0, 0.5], ["Li", "4i", 0.3397, 0, 0.1619], ["U", "4i", 0.341, 0, 0.6788], ["Se", "4i", 0.1699, 0, 0.5758], ["Se", "4i", 0.1744, 0, 0.0917], ["Se", "4i", 0.5001, 0, 0.7351]], "relaxed_in": "r²SCAN", "starting_structure": "a calculated one from the Alexandria database"}, "values": {"band_gap_eV": 1.86, "gap_type": "direct", "valence_top_at": "Γ", "conduction_bottom_at": "Γ", "least_direct_gap_eV": 1.86, "band_gap_with_spin_orbit_eV": null}, "ground_state": {"method": "r²SCAN", "program": "dft", "energy_above_hull_meV_per_atom": 42, "band_gap_eV": 0.0, "band_gap_with_spin_orbit_eV": 0.0, "magnetic_order": "ferromagnetic", "kind_of_order_is_decided_in_this_method": false}, "notes_on_the_results": {"notes": ["Both edges belong to the majority spin.", "The valence bands are as high at the zone-boundary point k = (1, 0, 0), to within 0.01 eV.", "The structure was relaxed as a metal's, since r²SCAN leaves it no gap.", "The remaining notes are on the crystal's structure and ground state.", "The magnetic order is undecided, since the lowest states are too close to rank with confidence.", "Spin–orbit coupling takes the ground state's density of states at the Fermi level from 0.34 to 0.43 per eV per atom."]}, "run_times": {"this_property": ["HSE06 single point with band energies (12 atoms, 64 k-points, bands at 9 k-points, spin-polarised): 28 min on 16 vCPUs (Intel Xeon).", "HSE06 single point with band energies (12 atoms, 64 k-points, bands at 9 k-points, spin-polarised): 38 min on 32 vCPUs (Intel Xeon).", "PBEsol+U single point, 2 runs (12 atoms, 10 k-points, spin-polarised): 26 to 53 s each on 4 vCPUs (Intel Xeon).", "PBEsol+U search for the lowest filling of the orbitals (12 atoms, 10 k-points, spin-polarised, light settings): 4.2 min on 4 vCPUs (Intel Xeon).", "Together these used 28 vCPU-hours."]}}